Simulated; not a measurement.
{"formula": "TiCo", "space_group": "Pm-3m", "property": "relaxed structure and ground state", "method": {"name": "r²SCAN", "program": "ABINIT 10.8.3", "in_general": "The crystal is relaxed with density functional theory in ABINIT, a plane-wave PAW code, using r²SCAN, a meta-GGA functional, with spin. DFT starts from a learned potential's guess (PET-MAD or PET-OMat) where that lies near the starting structure, and from the starting structure too where the guess goes far. A few collinear magnetic orders are tried wherever a moment survives, and the relaxation keeps the starting symmetry unless such an order lowers it. All this is at 0 K, for perfectly ordered crystals, without zero-point energy, spin–orbit coupling, a Hubbard U or long-range dispersion forces. ABINIT's PAW files are the JTH set, which was made with PBE.", "caveats": ["In our tests r²SCAN made most magnetic metals' net moments too large, a few by over half. A weak moment can be several times too large, and even a large one may not be real.", "r²SCAN puts the magnetic metals Cr, Fe and Co too low in energy beside many of their compounds, so one that has been made can seem unstable, most of all where that element is among its competing phases. In our tests, the formation energies of CoSb, Co₂P, Zr₂Co, HfCo₂, FeGe, FeSi and Cr₃Si lay about 0.1 to 0.2 eV per atom above measured ones, but those of Pt's alloys with Cr or Fe (CrPt₃, FePt, FePt₃ and Fe₃Pt) lay about as far below."]}, "notes": ["r²SCAN puts the magnetic metals Cr, Fe and Co too low in energy beside many of their compounds, so one that has been made can seem unstable, most of all where that element is among its competing phases. In our tests, the formation energies of CoSb, Co₂P, Zr₂Co, HfCo₂, FeGe, FeSi and Cr₃Si lay about 0.1 to 0.2 eV per atom above measured ones, but those of Pt's alloys with Cr or Fe (CrPt₃, FePt, FePt₃ and Fe₃Pt) lay about as far below.", "In our tests r²SCAN made most magnetic metals' net moments too large, a few by over half. A weak moment can be several times too large, and even a large one may not be real."], "structure": {"cell": {"a": 2.994}, "sites": [["Ti", "1a", 0, 0, 0], ["Co", "1b", 0.5, 0.5, 0.5]], "relaxed_in": "r²SCAN", "starting_structure": "a calculated one from the Materials Project", "before_relaxation": {"space_group": "Pm-3m", "cell": {"a": 2.986}, "sites": [["Ti", "1a", 0, 0, 0], ["Co", "1b", 0.5, 0.5, 0.5]]}}, "values": {"volume_Å3_per_atom": 13.43, "density_g_per_cm3": 6.6, "formation_energy_eV_per_atom": -0.407, "band_gap_eV": 0.0, "magnetic_order": "ferromagnetic", "net_spin_moment_μB_per_formula_unit": 0.89, "largest_atomic_spin_moment_μB": 1.42}, "notes_on_the_results": {"notes": ["Relaxed TiCo: space group Pm-3m, 2 atoms in the primitive cell, 13.43 Å³ per atom, 6.60 g/cm³", "Neighbours: Ti has 8 Co at 2.59 Å and 6 Ti at 2.99 Å. Co has 8 Ti at 2.59 Å and 6 Co at 2.99 Å.", "Formation energy: −0.407 eV per atom, from ω-Ti (space group P6/mmm, lower in r²SCAN than its usual form) and ferromagnetic fcc Co (space group Fm-3m, lower in r²SCAN than its usual form).", "Magnetism: ferromagnetic, with a net moment of 0.89 μB per formula unit (μ₀M = 0.386 T). The moments within atomic spheres, whose radii are about 0.4 of each atom's shortest bond and so grow with it, are Ti −0.28, Co 1.42 μB. The opposed moments on Ti are too small to count in the order's name, and over 0.5 μB they would make it ferrimagnetic.", "This is the lowest state found from seven collinear starts. On the structure relaxed from parallel spins, rougher runs with fewer k-points give the states these energies in meV per Co, by the share of Co–Co pairs that are opposed: parallel, 0; 1/6 at 3.00 Å, +36; no moments, +355. With the full k-points, the best other state lies 38 meV per Co higher. The best other state turns over less often than the simplest orders do, as with two layers up and two down, or unevenly, as with one spin in four. None of those simplest orders was found below the state without moments, which lies at +332 meV per Co with the full k-points.", "Band gap (r²SCAN): none, so it is a metal. The density of states at the Fermi level, averaged over about 0.1 eV, is 0.58 per eV per atom. Its spin polarisation is 65%, in favour of the majority spin."]}, "run_times": {"this_calculation": ["ABINIT, r²SCAN single point, 12 runs: from 25 s (2 atoms, 1,458 k-points, light settings) to 3.8 h (8 atoms, 512 k-points, spin-polarised, light settings) on 16 vCPUs, summing to 6.3 h.", "The learned potential PET-OMat, finite-difference Hessian to precondition DFT's relaxation, 6 runs: from 7 s (2 atoms) to 10 s (8 atoms) on 4 vCPUs, summing to 52 s.", "ABINIT, r²SCAN relaxation, 9 runs: from 72 s (2 atoms, 4,394 k-points, 2 steps) to 3.9 h (8 atoms, 1,728 k-points, spin-polarised, 4 steps) on 16 vCPUs, summing to 7.9 h.", "ABINIT, r²SCAN single point with band energies (2 atoms, 6,912 k-points, bands at 146 k-points, spin-polarised): 3.3 min on 16 vCPUs (Intel Xeon).", "Together these used 228 vCPU-hours."]}}